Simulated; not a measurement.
{"formula": "CaPdScO4", "space_group": "C2/c", "property": "relaxed structure and formation energy", "method": {"name": "r²SCAN", "program": "dft", "known_error": "On oxides and halides in our tests, it missed measured formation enthalpies by 0.07 eV per atom and volumes by 1% on average. Its competing phases and elements may have used any of our builds. Put on one zero, their energies agreed within 0.13 meV per atom in nine of ten, but about one magnetic run in fifty ended in another state."}, "notes": ["A learned potential took the relaxation's first steps, and DFT finished it. No distortion of lower symmetry was looked for, except any that an order of spins or orbitals brings, so the crystal may be unstable against one.", "The hull is built from a list of measured and predicted phases of these elements, in the same method. Most of those were relaxed by a learned potential and then loosely by DFT, which in a few left the potential's cell as it was.", "In our tests the cohesive energies of 22 transition metals missed by 0.4 eV per atom on average, and a compound carries its elements' errors in proportion.", "A label such as O1 counts that element's sites, in the structure's order.", "Our list of phases has no other structure of this formula, so none was compared.", "r²SCAN can choose the wrong magnetic order, or give one to a crystal that really has none."], "caution": "Some of these results are doubtful; see the notes after them.", "values": {"formation_energy_eV_per_atom": -2.459, "energy_above_hull_meV_per_atom": 91, "cohesive_energy_eV_per_atom": 5.54, "band_gap_eV": 0.71, "gap_is_direct": false, "least_direct_gap_eV": 0.97, "density_g_per_cm3": 4.8, "volume_Å3_per_atom": 12.62, "magnetic_order": "antiferromagnetic", "kind_of_order_is_decided_in_this_method": true, "net_moment_μB_per_formula_unit": 0.0, "dimensions_of_bonding": 3, "is_polar": false, "nearest_neighbours_Å": {"Pd–O": 2.03, "Sc–O": 2.12, "Ca–O": 2.27}, "neighbours": {"Ca": "6 O (4 at 2.27 and 2 at 2.60 Å) [CaO₆ octahedron, uneven bonds, angles 60 to 122°]", "Pd": "6 O (2 at 2.03, 2 at 2.07 and 2 at 2.37 Å)", "Sc": "6 O (2 at 2.12, 2 at 2.13 and 2 at 2.14 Å) [ScO₆ octahedron, angles 79 to 101°]", "O1": "2 Pd at 2.07 and 2.37 Å, 1 Sc at 2.13 Å and 2 Ca at 2.27 and 2.60 Å", "O2": "1 Pd at 2.03 Å, 2 Sc at 2.12 and 2.14 Å and 1 Ca at 2.27 Å"}, "shortest_distances_of_other_pairs_Å": {"Pd–Sc": 3.03, "Ca–Pd": 3.04, "Sc–Sc": 3.29, "Ca–Ca": 3.48, "Pd–Pd": 3.57, "Ca–Sc": 3.59}, "lowest_mixture_of_other_formulas": [{"formula": "CaPdO3", "space_group": "P2_1/m", "share_of_atoms": 0.357, "formation_energy_eV_per_atom": -1.692, "structure_is_by_analogy": true}, {"formula": "CaSc2O4", "space_group": "Pnma", "share_of_atoms": 0.333, "formation_energy_eV_per_atom": -3.692, "structure_is_from": "the Materials Project"}, {"formula": "CaPd3O4", "space_group": "Pm-3n", "share_of_atoms": 0.191, "formation_energy_eV_per_atom": -1.348, "structure_is_from": "the Materials Project"}, {"formula": "Sc2O3", "space_group": "Ia-3", "share_of_atoms": 0.119, "formation_energy_eV_per_atom": -3.857, "structure_is_from": "the Materials Project"}], "energy_above_that_mixture_meV_per_atom": 91}, "structure": {"cell": {"a": 9.493, "b": 7.536, "c": 6.576, "beta": 131.33}, "sites": [["Ca", "4e", 0, 0.4241, 0.25], ["Pd", "4c", 0.25, 0.25, 0], ["Sc", "4a", 0, 0, 0], ["O", "8f", 0.0181, 0.278, 0.9652], ["O", "8f", 0.1891, 0.0131, 0.4316]], "relaxed_in": "r²SCAN", "before_relaxation": {"source": "a calculated one from the Alexandria database", "space_group": "Imma", "cell": {"a": 6.606, "b": 7.208, "c": 7.633}, "sites": [["Ca", "4e", 0, 0.25, 0.6751], ["Pd", "4a", 0, 0, 0], ["Sc", "4c", 0.25, 0.25, 0.25], ["O", "8h", 0, 0.0603, 0.2623], ["O", "8i", 0.1961, 0.25, 0.9733]]}}, "notes_on_the_results": {"notes": ["The crystal's relaxation began in space group Imma with 14 atoms in the primitive cell, and didn't keep that symmetry.", "Through its 6 O, Ca shares faces with 2 Pd, edges with 2 Ca, and corners with 4 Pd and 8 Sc. Through its 6 O, Pd shares faces with 2 Ca, edges with 2 Pd and 4 Sc, and corners with 4 Ca. Through its 6 O, Sc shares edges with 4 Pd and 2 Sc, and corners with 8 Ca.", "The formation energy is relative to fcc Ca, fcc Pd (ferromagnetic in r²SCAN, unlike the real metal; the moments lower that metal by about 10 meV per Pd atom), hcp Sc (ferromagnetic in r²SCAN, unlike the real metal; the moments lower that metal by about 40 meV per Sc atom) and O₂ molecules.", "The band gap is indirect, from a point near k = (0.78, 0.26, −0.63) to the zone-boundary point k = (0, 0, 0.5). The least direct gap lies at a point near k = (0.13, 0.88, −0.13). Here k is in the reciprocal axes of the conventional cell.", "Without a U, the gap in r²SCAN of a compound with moments on an open d shell can be several times too narrow."]}, "run_times": {"relaxation_and_ground_state": ["The learned potential PET-MAD, first guess at the structure, which DFT may not use (14 atoms): 13 s on 4 vCPUs (AMD EPYC).", "r²SCAN single point, 10 runs (14 atoms): from 7 s (108 k-points, light settings) to 21 s (4×4×4 k-mesh, spin-polarised) on 4 vCPUs (AMD EPYC), summing to 2.5 min.", "r²SCAN single point, 17 runs (spin-polarised): from 11 s (28 atoms, 64 k-points, light settings) to 28 s (28 atoms, 108 k-points) on 16 vCPUs (AMD EPYC), summing to 5.0 min.", "r²SCAN relaxation, 7 runs (spin-polarised): from 11 s (14 atoms, 108 k-points, 5 steps) to 92 s (28 atoms, 63 k-points, 8 steps) on 16 vCPUs (AMD EPYC), summing to 3.8 min.", "r²SCAN single point with band energies, 3 runs (14 atoms, 6×6×6 k-mesh, spin-polarised): from 22 s (bands at 30 k-points) to 31 s (bands at 375 k-points) on 16 vCPUs (AMD EPYC), summing to 79 s.", "Together these used 2.9 vCPU-hours."]}}